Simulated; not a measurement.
{"formula": "Ba2RhIrN2", "space_group": "Pmmm", "property": "plasma frequency and Fermi velocity", "method": {"name": "r²SCAN", "program": "The DFT code and BoltzTraP2 26.3.1", "known_error": "In our tests on 28 metals, its plasma frequencies missed the measured ones by 13% in the median and were mostly too high, most of all in the magnets Fe and FeSn, at 1.7 and 2.6 times the measured."}, "notes": ["BoltzTraP2 interpolated the bands from 294 irreducible k-points. The sums over the Fermi surface are at 300 K, without spin–orbit coupling. The plasma frequency is Drude's, unscreened. All electrons are taken to have one mean free path λ, which isn't calculated. Correlations that make electrons heavier are left out."], "caution": "The crystal's structure or ground state is in some doubt; see the notes after the results.", "values": {"plasma_frequency_eV": 4.87, "rms_fermi_velocity_1e5_m_per_s": 7.33, "resistivity_times_mean_free_path_1e-16_ohm_m2": 16.0, "lowest_plasma_frequency_eV": 1.28, "highest_plasma_frequency_eV": 6.1, "resistivity_times_mean_free_path_along_best_axis_1e-16_ohm_m2": 11.1, "resistivity_times_mean_free_path_along_worst_axis_1e-16_ohm_m2": 133}, "structure": {"cell": {"a": 3.768, "b": 3.81, "c": 8.635}, "sites": [["Ba", "2q", 0, 0, 0.2473], ["Rh", "1f", 0.5, 0.5, 0], ["Ir", "1h", 0.5, 0.5, 0.5], ["N", "1b", 0.5, 0, 0], ["N", "1g", 0, 0.5, 0.5]], "relaxed_in": "r²SCAN", "starting_structure": "a calculated one from the Open Quantum Materials Database"}, "ground_state": {"method": "r²SCAN", "program": "dft", "energy_above_hull_meV_per_atom": 61, "magnetic_order": "none"}, "notes_on_the_results": {"notes": ["The plasma frequency is 6.10 eV along a, 5.67 along b and 1.28 along c, with a root mean square of 4.87. On their own k-mesh, these sums have 0.35 states per eV and atom at the Fermi level.", "The resistivity times λ is 11.1 × 10⁻¹⁶ Ω m² along b, 11.1 along a and 133 along c, with a harmonic mean of 16.0.", "The remaining notes are on the crystal's structure and ground state.", "The crystal lies 61 meV per atom above another structure of this formula, one from our own calculations in space group I4/mmm."]}, "run_times": {"this_property": ["r²SCAN single point with band energies (6 atoms, 360 k-points, bands at 115 k-points): 12 s on 4 vCPUs (AMD EPYC).", "r²SCAN single point with band energies, 2 runs (6 atoms, 360 k-points): 9 s (bands at 294 k-points) and 13 s (bands at 320 k-points) on 16 vCPUs (AMD EPYC).", "BoltzTraP2, band interpolation and Boltzmann transport, 2 runs (6 atoms, 6 bands): 13 s (294 irreducible k-points) and 17 s (115 irreducible k-points) on 4 vCPUs (AMD EPYC).", "Together these used 8.7 vCPU-minutes."]}}